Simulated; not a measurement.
{"formula": "Eu3MgTa2O9", "space_group": "P-3m1", "property": "magnetic ground state among collinear orders", "method": {"name": "r²SCAN", "program": "dft", "known_error": "On compounds whose moments are Eu's in our tests, it told rightly whether a magnet has a net moment or is an antiferromagnet in 40 of 65, gave a net moment to 25 of the 51 antiferromagnets, and gave moments to all 6 that have no magnetic order. Its competing phases and elements may have used any of our builds. Put on one zero, their energies agreed within 0.13 meV per atom in nine of ten, but about one magnetic run in fifty ended in another state."}, "notes": ["The moments are spins alone, and a site's is that within a sphere whose radius is about 0.4 of its atom's shortest bond.", "A label such as Eu1 counts that element's sites, in the structure's order.", "The values with spin–orbit coupling rest on a further run, with no atom moved and the spins started along c. All the others leave it out.", "r²SCAN can make the volume of a compound of divalent Eu 5% too small.", "r²SCAN puts europium's filled 4f states too high, so the real gap may be much wider than r²SCAN's.", "With spin–orbit coupling a gap in r²SCAN is usually too narrow, so it needn't be nearer the real one than the gap without."], "caution": "Some of these results are doubtful; see the notes after them.", "values": {"magnetic_order": "ferromagnetic", "kind_of_order_is_decided_in_this_method": true, "net_moment_μB_per_formula_unit": 21.0, "magnetisation_T": 1.28, "site_moments_μB": {"Eu1": 6.82, "Eu2": 6.82, "Ta": 0.03}, "with_spin_orbit": {"sizes_of_spin_moments_μB": {"Eu": 6.79}, "net_spin_moment_μB_per_formula_unit": 20.93}, "without_it_on_the_same_k_points": {"sizes_of_spin_moments_μB": {"Eu": 6.82}, "net_spin_moment_μB_per_formula_unit": 21.0}, "list_of_orders": [{"order": "parallel spins", "energy_meV_per_magnetic_atom": 0}, {"order": "spins opposed in none of the Eu2–Eu2 pairs at 3.94 Å, half of the Eu1–Eu2 pairs at 4.03 Å, half at 5.61 Å, none of the Eu1–Eu1 pairs at 5.64 Å and none of the Eu2–Eu2 pairs at 5.64 Å", "energy_meV_per_magnetic_atom": 2.3}, {"order": "spins opposed in none of the Eu2–Eu2 pairs at 3.94 Å, all of the Eu1–Eu2 pairs at 4.03 Å, all at 5.61 Å, none of the Eu1–Eu1 pairs at 5.64 Å and none of the Eu2–Eu2 pairs at 5.64 Å", "energy_meV_per_magnetic_atom": 3.1}]}, "structure": {"cell": {"a": 5.643, "c": 6.938}, "sites": [["Eu", "1a", 0, 0, 0], ["Eu", "2d", "1/3", "2/3", 0.3408], ["Mg", "1b", 0, 0, 0.5], ["Ta", "2d", "1/3", "2/3", 0.8218], ["O", "3e", 0.5, 0, 0], ["O", "6i", 0.1687, 0.8313, 0.671]], "relaxed_in": "r²SCAN", "starting_structure": "a calculated one from the Open Quantum Materials Database"}, "ground_state": {"method": "r²SCAN", "program": "dft", "energy_above_hull_meV_per_atom": 4}, "notes_on_the_results": {"notes": ["By their coarse meshes of k-points, the list's energies can be several meV off.", "Going by its formulas, the lowest mixture of competing phases holds more trivalent Eu than the crystal does. r²SCAN binds that ion too weakly, and so puts the crystal too low against that mixture.", "The pairs that O bridges at over 140° are Eu–O–Eu at 5.61 to 5.74 Å (177 to 180°).", "This is the lowest state found from 11 collinear starts. The list's distances and energies, per Eu, are from rougher runs with fewer k-points, on the structure relaxed from parallel spins. With the full k-points, and relaxed only where that promised a gain, the best other state of short period (spins opposed in none of the Eu2–Eu2 pairs at 3.94 Å, all of Eu1–Eu2 at 4.03 Å, all at 5.61 Å, none of Eu1–Eu1 at 5.64 Å and none of Eu2–Eu2 at 5.64 Å) lies 3.1 meV per Eu higher. An order that turns over less often, as with two layers up and two down, or unevenly, as with one spin in four, lies closer to parallel spins, at +2.3 meV per Eu with the full k-points, but isn't counted as the best other state. The list leaves out further states, from +3.1 up."]}}